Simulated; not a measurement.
{"material": "ScRh₃ on Ga₂AsP(001)", "family": "metallic compounds on III–V and II–VI semiconductors", "design": {"semiconductor": "Ga2AsP", "face": "(001)", "contact": "ScRh3"}, "name": "ScRh₃ on Ga₂AsP(001)", "semiconductor": "Ga2AsP", "semiconductor_face": "(001)", "contact": "ScRh3", "contact_structure": "relaxed from COD 2310176", "contact_space_group": "Pm-3m", "spin": "none, so any magnetic order is left out", "terminating_element": null, "segregated_element": null, "method": "Periodic cells of alternating semiconductor and contact, each with two interfaces and its own orientation of the contact, which takes the strain. The learned potential PET-MAD chose each cell's endings and arrangement. Our DFT code then relaxed all but the semiconductor's middle in r²SCAN (PAW, 480 eV). A barrier joins r²SCAN's Fermi level to the bulk's HSE06 band edges through the electrostatic potential in that middle, with spin–orbit coupling in the valence edge. It and the interface energy are means of the cell's two interfaces. The interface energy is against the bulk semiconductor and the strained contact, whose strain energy is the learned potential's, at the chemical potentials given, which are in the middle of any range that is left free, and against the pure element for any added atoms. That with no reservoir has each cell at the potentials that favour it least, of those that the two crystals allow with the difference between the two mixed elements held as given. A relaxation has settled once its forces are under 0.12 eV/Å and the next step promises under 0.03 eV, or once they are under 0.35 eV/Å and two steps have gained under 0.03 eV.", "check_against_measurements": {"summary": "This method failed its comparison with measurements on such contacts. Against 47 published barriers of cleanly laid contacts on III–V crystals, nearly all pure metals and two on an antimony-covered face, it was 0.30 eV off (root mean square), and 0.19 eV too low on average. The difference between two contacts on one crystal was 0.22 eV off, which is worse than the 0.17 eV of predicting none, though the difference between two semiconductors under one metal did beat that. These compounds, the ordered alloys and interface energies are unchecked. So these values are this method's, and aren't known to be a real contact's.", "properties": {}}, "notes": ["arsenic's chemical potential is against its layers as r²SCAN relaxed them, which lie much further apart than in grey arsenic", "every interface is clean and at 0 K; the search lets the outer 3 to 4 Å of each crystal mix, which for a reactive metal can take up most or all of the contact, as that may be only 11 Å thick", "the search is short and can miss the lowest arrangement, and the barriers have no image lowering or band bending", "the k-mesh is shifted to leave out the zone's centre, so states at a band's very edge aren't sampled; a negative barrier means that the Fermi level lies in the band, and its size is rough", "VASP supplied the band edges' small steps from the k-mesh to the true extrema, and the spin–orbit shift", "the two mixed elements' chemical potentials differ as the energies of formation of GaAs and GaP do, or as nearly as the contact allows", "Ga₂AsP is an ordered crystal, which stands for the alloy with equal parts"], "caution": "Some of these results are doubtful; see the notes after them.", "electron_barrier_eV": 1.08, "hole_barrier_eV": 0.72, "hse06_band_gap_eV": 1.81, "interface_energy_J_per_m2": -0.26, "interface_energy_with_no_reservoir_J_per_m2": 0.31, "values_are": "means over the cells", "cells_without_a_result": 0, "barrier_standard_error_eV": 0.1, "barrier_standard_error_is": "from these cells' scatter", "chemical_potentials_against_the_elements_eV": {"Ga": -0.44, "As": -0.44, "P": -0.59, "Sc": -1.31, "Rh": -0.44}, "cells": [{"contact_face": "(100)", "contact_strains_percent": [0.9, 0.9], "area_angstrom2": 77.2, "formula": "As24Ga45P25Rh48Sc18", "electron_barrier_eV": 1.19, "hole_barrier_eV": 0.62, "interface_energy_J_per_m2": -0.27, "rough_electron_barriers_at_the_semiconductors_upper_and_lower_faces_from_the_field_in_its_middle_eV": [1.37, 1.01], "k_mesh": [4, 4, 1], "largest_force_eV_per_angstrom": 0.063, "relaxation_settled": true, "thickest_mixed_layer_angstrom": 3.2, "contact_atoms": 66, "contact_atoms_over_3.6_angstrom_from_the_semiconductors": 30, "structure_from_the_learned_potential": {"lattice_angstrom": [[-7.861, 3.931, 0.0], [-3.93, -7.861, 0.0], [-0.529, 4.358, 38.595]], "species": ["Sc", "Rh", "Sc", "Sc", "Rh", "Rh", "Sc", "Rh", "Sc", "Rh", "P", "P", "P", "Rh", "Rh", "Ga", "Rh", "Rh", "Rh", "P", "Rh", "Rh", "P", "Sc", "Ga", "Ga", "Ga", "Ga", "Sc", "As", "As", "As", "As", "As", "Ga", "Ga", "Ga", "Ga", "Ga", "P", "P", "P", "P", "P", "Ga", "Ga", "Ga", "Ga", "Ga", "As", "As", "As", "As", "As", "Ga", "Ga", "Ga", "Ga", "Ga", "P", "P", "P", "P", "P", "Ga", "Ga", "Ga", "Ga", "Ga", "As", "As", "As", "As", "As", "Ga", "Ga", "Ga", "Ga", "Ga", "P", "P", "P", "P", "P", "Ga", "Ga", "Ga", "Ga", "Ga", "As", "As", "As", "As", "As", "Ga", "Ga", "Ga", "Ga", "Ga", "P", "P", "P", "P", "P", "Ga", "Ga", "Ga", "Rh", "Ga", "Ga", "Sc", "Rh", "As", "As", "Rh", "As", "Rh", "Rh", "Rh", "As", "Sc", "Rh", "Sc", "Sc", "Rh", "Rh", "Sc", "Rh", "Rh", "Sc", "Rh", "Rh", "Rh", "Rh", "Rh", "Rh", "Rh", "Rh", "Rh", "Rh", "Sc", "Sc", "Sc", "Sc", "Sc", "Rh", "Rh", "Rh", "Rh", "Rh", "Rh", "Rh", "Rh", "Rh", "Rh", "Rh", "Rh", "Rh", "Rh", "Rh"], "cartesian_positions_angstrom": [[-3.758, -1.08, -15.872], [-3.389, 1.582, -15.784], [-6.139, 1.902, -15.742], [-9.225, -0.518, -15.726], [-6.503, -0.825, -15.74], [-1.011, -1.568, -15.705], [-6.913, -3.558, -15.685], [-9.723, -3.202, -15.603], [-4.54, -6.5, -15.599], [-4.013, -3.623, -15.444], [-2.302, -2.489, -13.997], [-5.586, -1.817, -13.874], [-6.701, -5.76, -13.724], [-7.755, 0.637, -13.61], [-4.925, 0.305, -13.604], [-7.764, 3.147, -13.569], [-2.284, -0.14, -13.553], [-7.844, -2.073, -13.486], [-8.692, -4.711, -13.436], [-10.159, -2.777, -13.379], [-5.421, -3.972, -13.064], [-2.49, -4.47, -12.944], [-6.154, 1.655, -12.339], [-4.658, -6.382, -12.069], [-3.662, -0.058, -11.445], [-7.185, -3.91, -11.428], [-8.487, -0.035, -11.337], [-3.906, -3.828, -11.036], [-9.977, -4.147, -10.802], [-7.911, -2.005, -9.888], [-7.807, -5.911, -9.882], [-7.956, 1.998, -9.869], [-3.908, -1.832, -9.725], [-3.881, -5.961, -9.614], [-5.943, -1.958, -8.368], [-5.97, 1.854, -8.37], [-1.924, -1.91, -8.285], [-5.938, -5.899, -8.271], [-9.763, -1.97, -8.223], [-9.817, -3.998, -6.979], [-1.95, -3.909, -6.956], [-5.903, -3.908, -6.979], [-5.904, -0.03, -6.97], [-1.975, 0.016, -6.921], [-7.861, -3.931, -5.61], [-7.861, 0.0, -5.61], [-3.93, -3.931, -5.61], [-3.93, 0.0, -5.61], [0.0, 0.0, -5.61], [-7.861, -1.965, -4.171], [-7.861, 1.965, -4.171], [-3.93, -1.965, -4.171], [-3.93, 1.965, -4.171], [-3.93, -5.896, -4.171], [-9.826, -1.965, -2.731], [-1.965, -1.965, -2.731], [-5.896, -1.965, -2.731], [-5.896, 1.965, -2.731], [-5.896, -5.896, -2.731], [-9.826, -3.931, -1.39], [-1.965, -3.931, -1.39], [-5.896, -3.931, -1.39], [-5.896, 0.0, -1.39], [-1.965, 0.0, -1.39], [-7.861, -3.931, -0.048], [-7.861, 0.0, -0.048], [-3.93, -3.931, -0.048], [-3.93, 0.0, -0.048], [0.0, 0.0, -0.048], [-7.861, -1.965, 1.39], [-7.861, 1.965, 1.39], [-3.93, -1.965, 1.39], [-3.93, 1.965, 1.39], [-3.93, -5.896, 1.39], [-9.826, -1.965, 2.83], [-1.965, -1.965, 2.83], [-5.896, -1.965, 2.83], [-5.896, 1.965, 2.83], [-5.896, -5.896, 2.83], [-9.826, -3.931, 4.172], [-1.965, -3.931, 4.172], [-5.896, -3.931, 4.172], [-5.896, 0.0, 4.172], [-1.965, 0.0, 4.172], [-7.861, -3.931, 5.513], [-7.861, 0.0, 5.513], [-3.93, -3.931, 5.513], [-3.93, 0.0, 5.513], [0.0, 0.0, 5.513], [-7.918, -1.965, 6.95], [-7.9, 1.97, 6.969], [-3.926, -1.964, 6.934], [-3.924, 1.973, 6.946], [-3.84, -5.913, 6.949], [-5.929, -2.024, 8.296], [-5.823, -5.895, 8.304], [-5.914, 2.052, 8.37], [-2.012, -2.031, 8.441], [-9.793, -1.991, 8.532], [-2.12, 0.025, 9.63], [-5.706, -3.966, 9.673], [-6.076, 0.0, 9.674], [-2.118, -3.946, 9.861], [-9.743, -3.97, 9.886], [-4.104, 0.459, 10.897], [-7.635, -4.385, 10.986], [-7.992, 0.4, 11.129], [-3.985, -3.809, 11.305], [-5.433, -1.876, 11.483], [-1.666, -0.106, 11.936], [-10.693, -3.551, 12.324], [-7.328, -6.066, 12.828], [-4.903, -5.495, 12.841], [-8.51, -2.048, 13.031], [-8.216, 2.027, 12.998], [-2.47, -3.045, 13.002], [-3.748, -1.013, 13.023], [-6.515, -3.408, 13.068], [-6.638, -0.501, 13.144], [-5.805, 1.844, 13.39], [-1.89, 0.051, 15.025], [-10.863, -4.329, 15.064], [-2.751, -5.479, 15.129], [-5.102, -2.274, 15.157], [-5.48, -5.08, 15.142], [-4.701, 0.474, 15.154], [-8.146, -4.596, 15.196], [-7.862, -1.925, 15.314], [-2.356, -2.704, 15.288], [-7.508, 0.793, 15.378], [-3.5, -1.089, 17.066], [-6.627, -3.487, 17.138], [-5.831, 2.022, 17.126], [-9.06, -0.377, 17.143], [-4.282, -6.662, 17.019], [-3.931, -3.901, 17.066], [-7.02, -6.26, 17.057], [-6.213, -0.745, 17.139], [-9.43, -3.108, 17.111], [-0.76, -1.474, 17.107], [-5.04, -2.291, 19.051], [-8.204, -4.674, 19.036], [-7.432, 0.832, 19.039], [-2.766, -5.445, 19.028], [-1.938, 0.057, 19.027], [-2.334, -2.684, 19.032], [-5.466, -5.052, 19.034], [-4.662, 0.449, 19.049], [-7.813, -1.912, 19.062], [-10.995, -4.298, 19.037], [-3.52, -1.105, 21.038], [-6.581, -3.454, 20.973], [-5.862, 1.985, 20.962], [-9.021, -0.35, 20.957], [-4.32, -6.635, 20.961], [-3.891, -3.844, 21.007], [-7.026, -6.258, 20.951], [-6.218, -0.711, 21.011], [-9.455, -3.098, 20.902], [-0.768, -1.568, 20.972]]}, "structure_relaxed_in_r2scan": {"lattice_angstrom": [[-7.861, 3.931, 0.0], [-3.93, -7.861, 0.0], [-0.533, 4.361, 38.55]], "species": ["Sc", "Rh", "Sc", "Sc", "Rh", "Rh", "Sc", "Rh", "Sc", "Rh", "P", "P", "P", "Rh", "Rh", "Ga", "Rh", "Rh", "Rh", "P", "Rh", "Rh", "P", "Sc", "Ga", "Ga", "Ga", "Ga", "Sc", "As", "As", "As", "As", "As", "Ga", "Ga", "Ga", "Ga", "Ga", "P", "P", "P", "P", "P", "Ga", "Ga", "Ga", "Ga", "Ga", "As", "As", "As", "As", "As", "Ga", "Ga", "Ga", "Ga", "Ga", "P", "P", "P", "P", "P", "Ga", "Ga", "Ga", "Ga", "Ga", "As", "As", "As", "As", "As", "Ga", "Ga", "Ga", "Ga", "Ga", "P", "P", "P", "P", "P", "Ga", "Ga", "Ga", "Ga", "Ga", "As", "As", "As", "As", "As", "Ga", "Ga", "Ga", "Ga", "Ga", "P", "P", "P", "P", "P", "Ga", "Ga", "Ga", "Rh", "Ga", "Ga", "Sc", "Rh", "As", "As", "Rh", "As", "Rh", "Rh", "Rh", "As", "Sc", "Rh", "Sc", "Sc", "Rh", "Rh", "Sc", "Rh", "Rh", "Sc", "Rh", "Rh", "Rh", "Rh", "Rh", "Rh", "Rh", "Rh", "Rh", "Rh", "Sc", "Sc", "Sc", "Sc", "Sc", "Rh", "Rh", "Rh", "Rh", "Rh", "Rh", "Rh", "Rh", "Rh", "Rh", "Rh", "Rh", "Rh", "Rh", "Rh"], "cartesian_positions_angstrom": [[-3.774, -1.116, -15.862], [-3.401, 1.576, -15.756], [-6.137, 1.933, -15.706], [-9.22, -0.483, -15.751], [-6.498, -0.792, -15.707], [-1.007, -1.545, -15.706], [-6.854, -3.537, -15.697], [-9.658, -3.16, -15.596], [-4.522, -6.538, -15.626], [-3.997, -3.693, -15.444], [-2.273, -2.482, -14.008], [-5.583, -1.778, -13.812], [-6.63, -5.726, -13.742], [-7.808, 0.663, -13.61], [-4.922, 0.323, -13.593], [-7.79, 3.185, -13.545], [-2.288, -0.102, -13.572], [-7.849, -2.056, -13.594], [-8.624, -4.692, -13.458], [-10.116, -2.778, -13.357], [-5.435, -3.918, -13.042], [-2.523, -4.448, -12.962], [-6.173, 1.727, -12.413], [-4.631, -6.334, -12.105], [-3.661, -0.046, -11.441], [-7.202, -3.938, -11.394], [-8.494, -0.053, -11.32], [-3.915, -3.812, -11.035], [-10.032, -4.156, -10.785], [-7.91, -2.013, -9.874], [-7.813, -5.915, -9.851], [-7.95, 1.969, -9.845], [-3.9, -1.828, -9.716], [-3.891, -5.964, -9.624], [-5.935, -1.971, -8.361], [-5.969, 1.857, -8.346], [-1.923, -1.916, -8.272], [-5.925, -5.908, -8.261], [-9.767, -1.967, -8.226], [-9.822, -3.989, -6.974], [-1.954, -3.911, -6.946], [-5.899, -3.917, -6.971], [-5.901, -0.039, -6.964], [-1.974, 0.011, -6.913], [-7.861, -3.931, -5.61], [-7.861, 0.0, -5.61], [-3.93, -3.931, -5.61], [-3.93, 0.0, -5.61], [0.0, 0.0, -5.61], [-7.861, -1.965, -4.171], [-7.861, 1.965, -4.171], [-3.93, -1.965, -4.171], [-3.93, 1.965, -4.171], [-3.93, -5.896, -4.171], [-9.826, -1.965, -2.731], [-1.965, -1.965, -2.731], [-5.896, -1.965, -2.731], [-5.896, 1.965, -2.731], [-5.896, -5.896, -2.731], [-9.826, -3.931, -1.39], [-1.965, -3.931, -1.39], [-5.896, -3.931, -1.39], [-5.896, 0.0, -1.39], [-1.965, 0.0, -1.39], [-7.861, -3.931, -0.048], [-7.861, 0.0, -0.048], [-3.93, -3.931, -0.048], [-3.93, 0.0, -0.048], [0.0, 0.0, -0.048], [-7.861, -1.965, 1.39], [-7.861, 1.965, 1.39], [-3.93, -1.965, 1.39], [-3.93, 1.965, 1.39], [-3.93, -5.896, 1.39], [-9.826, -1.965, 2.83], [-1.965, -1.965, 2.83], [-5.896, -1.965, 2.83], [-5.896, 1.965, 2.83], [-5.896, -5.896, 2.83], [-9.826, -3.931, 4.172], [-1.965, -3.931, 4.172], [-5.896, -3.931, 4.172], [-5.896, 0.0, 4.172], [-1.965, 0.0, 4.172], [-7.861, -3.931, 5.513], [-7.861, 0.0, 5.513], [-3.93, -3.931, 5.513], [-3.93, 0.0, 5.513], [0.0, 0.0, 5.513], [-7.89, -1.968, 6.954], [-7.907, 1.976, 6.953], [-3.944, -1.967, 6.95], [-3.941, 1.973, 6.941], [-3.849, -5.913, 6.95], [-5.926, -2.017, 8.37], [-5.845, -5.892, 8.303], [-5.933, 2.047, 8.365], [-2.011, -2.035, 8.432], [-9.786, -1.982, 8.504], [-2.148, 0.02, 9.617], [-5.732, -3.996, 9.706], [-6.068, 0.047, 9.664], [-2.095, -3.953, 9.833], [-9.764, -3.954, 9.851], [-4.129, 0.403, 10.954], [-7.691, -4.426, 10.968], [-7.974, 0.371, 11.108], [-3.957, -4.041, 11.273], [-5.149, -2.008, 11.676], [-1.598, -0.078, 11.881], [-10.63, -3.576, 12.336], [-7.376, -6.048, 12.867], [-4.936, -5.59, 12.892], [-8.465, -2.053, 13.006], [-8.275, 1.965, 12.997], [-2.518, -3.164, 13.01], [-3.523, -0.979, 13.136], [-6.53, -3.443, 13.081], [-6.55, -0.551, 13.11], [-5.854, 1.853, 13.391], [-1.868, 0.097, 15.05], [-10.889, -4.325, 15.061], [-2.743, -5.455, 15.096], [-5.085, -2.262, 15.136], [-5.532, -5.051, 15.151], [-4.695, 0.498, 15.136], [-8.199, -4.57, 15.211], [-7.808, -1.895, 15.284], [-2.349, -2.66, 15.268], [-7.489, 0.8, 15.388], [-3.504, -1.075, 17.054], [-6.639, -3.47, 17.111], [-5.825, 2.04, 17.12], [-9.062, -0.361, 17.104], [-4.262, -6.639, 17.001], [-3.941, -3.902, 17.013], [-7.033, -6.244, 17.074], [-6.209, -0.732, 17.143], [-9.434, -3.071, 17.068], [-0.754, -1.464, 17.097], [-5.041, -2.3, 19.023], [-8.201, -4.643, 19.023], [-7.444, 0.853, 19.02], [-2.752, -5.415, 19.016], [-1.931, 0.064, 19.019], [-2.341, -2.672, 19.007], [-5.456, -5.041, 19.011], [-4.662, 0.462, 19.041], [-7.826, -1.896, 19.053], [-10.989, -4.254, 19.016], [-3.526, -1.082, 21.01], [-6.592, -3.442, 20.97], [-5.854, 2.001, 20.93], [-9.022, -0.324, 20.96], [-4.305, -6.604, 20.937], [-3.873, -3.819, 20.983], [-7.018, -6.229, 20.918], [-6.214, -0.705, 20.99], [-9.443, -3.08, 20.894], [-0.761, -1.537, 20.958]]}}, {"contact_face": "(100)", "contact_strains_percent": [0.9, 0.9], "area_angstrom2": 61.8, "formula": "As20Ga36P20Rh40Sc16", "electron_barrier_eV": 0.98, "hole_barrier_eV": 0.83, "interface_energy_J_per_m2": -0.24, "rough_electron_barriers_at_the_semiconductors_upper_and_lower_faces_from_the_field_in_its_middle_eV": [0.92, 1.05], "k_mesh": [4, 4, 1], "largest_force_eV_per_angstrom": 0.093, "relaxation_settled": true, "thickest_mixed_layer_angstrom": 0.0, "contact_atoms": 56, "contact_atoms_over_3.6_angstrom_from_the_semiconductors": 36, "structure_from_the_learned_potential": {"lattice_angstrom": [[7.861, 0.0, 0.0], [0.0, 7.861, 0.0], [3.924, 0.001, 40.183]], "species": ["Rh", "Rh", "Rh", "Rh", "Rh", "Rh", "Rh", "Rh", "Sc", "Sc", "Sc", "Sc", "Rh", "Rh", "Rh", "Rh", "P", "P", "P", "P", "Ga", "Ga", "Ga", "Ga", "As", "As", "As", "As", "Ga", "Ga", "Ga", "Ga", "P", "P", "P", "P", "Ga", "Ga", "Ga", "Ga", "As", "As", "As", "As", "Ga", "Ga", "Ga", "Ga", "P", "P", "P", "P", "Ga", "Ga", "Ga", "Ga", "As", "As", "As", "As", "Ga", "Ga", "Ga", "Ga", "P", "P", "P", "P", "Ga", "Ga", "Ga", "Ga", "As", "As", "As", "As", "Ga", "Ga", "Ga", "Ga", "P", "P", "P", "P", "Ga", "Ga", "Ga", "Ga", "As", "As", "As", "As", "Rh", "Rh", "Rh", "Rh", "Sc", "Sc", "Sc", "Sc", "Rh", "Rh", "Rh", "Rh", "Rh", "Rh", "Rh", "Rh", "Sc", "Sc", "Sc", "Sc", "Rh", "Rh", "Rh", "Rh", "Rh", "Rh", "Rh", "Rh", "Rh", "Rh", "Rh", "Rh", "Sc", "Sc", "Sc", "Sc", "Rh", "Rh", "Rh", "Rh"], "cartesian_positions_angstrom": [[0.002, 5.895, -16.177], [3.932, 5.894, -16.177], [0.002, 1.964, -16.176], [3.932, 1.964, -16.176], [1.967, 3.925, -16.163], [1.967, 7.856, -16.163], [5.897, 3.925, -16.163], [5.897, 7.856, -16.163], [3.931, 7.86, -14.36], [3.932, 3.932, -14.359], [0.001, 7.86, -14.359], [0.002, 3.931, -14.359], [5.897, 5.896, -14.149], [5.896, 1.965, -14.149], [1.966, 1.965, -14.149], [1.966, 5.895, -14.149], [5.896, 7.859, -12.61], [5.896, 3.927, -12.61], [1.966, 7.859, -12.61], [1.966, 3.927, -12.61], [-0.0, 7.859, -11.178], [3.93, 3.928, -11.178], [3.93, 7.859, -11.178], [-0.0, 3.928, -11.178], [0.0, 5.893, -9.745], [3.93, 5.893, -9.745], [3.93, 1.963, -9.745], [0.0, 1.963, -9.745], [5.896, 5.895, -8.305], [1.965, 5.895, -8.304], [5.896, 1.964, -8.305], [1.965, 1.964, -8.305], [5.896, -0.002, -6.961], [5.896, 3.929, -6.961], [1.965, 7.86, -6.961], [1.965, 3.929, -6.961], [0.0, 0.0, -5.61], [7.861, 3.931, -5.61], [3.93, 7.862, -5.61], [3.93, 3.931, -5.61], [0.0, 1.965, -4.171], [0.0, 5.896, -4.171], [3.93, 1.965, -4.171], [3.93, 5.896, -4.171], [5.896, 1.965, -2.731], [5.896, 5.896, -2.731], [1.965, 1.965, -2.731], [1.965, 5.896, -2.731], [5.896, 0.0, -1.39], [5.896, 3.931, -1.39], [1.965, 7.862, -1.39], [1.965, 3.931, -1.39], [0.0, 0.0, -0.048], [7.861, 3.931, -0.048], [3.93, 7.862, -0.048], [3.93, 3.931, -0.048], [0.0, 1.965, 1.39], [0.0, 5.896, 1.39], [3.93, 1.965, 1.39], [3.93, 5.896, 1.39], [5.896, 1.965, 2.83], [5.896, 5.896, 2.83], [1.965, 1.965, 2.83], [1.965, 5.896, 2.83], [5.896, 0.0, 4.172], [5.896, 3.931, 4.172], [1.965, 7.862, 4.172], [1.965, 3.931, 4.172], [0.0, 0.0, 5.513], [7.861, 3.931, 5.513], [3.93, 7.862, 5.513], [3.93, 3.931, 5.513], [-0.001, 1.965, 6.957], [-0.001, 5.895, 6.957], [3.929, 1.965, 6.957], [3.929, 5.895, 6.957], [5.894, 5.896, 8.389], [1.964, 5.896, 8.389], [5.895, 1.965, 8.388], [1.964, 1.965, 8.389], [1.964, 3.93, 9.738], [5.895, 7.861, 9.737], [5.895, 3.93, 9.737], [1.964, 7.861, 9.738], [3.93, 7.861, 11.074], [3.93, 3.93, 11.074], [-0.001, 3.931, 11.074], [-0.001, 7.861, 11.074], [-0.0, 1.964, 12.581], [3.93, 5.895, 12.582], [3.93, 1.964, 12.582], [-0.0, 5.895, 12.582], [5.891, 1.963, 14.277], [1.961, 1.963, 14.277], [5.891, 5.893, 14.277], [1.96, 5.894, 14.277], [3.924, 3.93, 14.444], [7.853, 0.001, 14.444], [7.855, 3.929, 14.444], [3.924, 7.86, 14.444], [7.857, 5.895, 16.259], [3.927, 1.964, 16.259], [3.926, 5.895, 16.26], [7.857, 1.964, 16.26], [5.891, 3.926, 16.272], [1.961, 3.926, 16.272], [5.891, 7.856, 16.272], [1.96, 7.856, 16.272], [7.856, 0.002, 18.206], [7.856, 3.933, 18.206], [3.925, 0.002, 18.206], [3.925, 3.933, 18.206], [1.961, 1.965, 18.201], [1.961, 5.896, 18.201], [5.891, 1.965, 18.201], [5.891, 5.896, 18.201], [1.961, 7.857, 20.138], [1.961, 3.927, 20.138], [5.891, 7.857, 20.138], [5.891, 3.927, 20.138], [7.857, 1.965, 20.142], [7.857, 5.896, 20.142], [3.927, 1.965, 20.142], [3.927, 5.896, 20.142], [7.855, 0.002, 22.073], [7.855, 3.933, 22.073], [3.925, 0.002, 22.073], [3.925, 3.933, 22.073], [1.96, 1.965, 22.085], [1.96, 5.896, 22.085], [5.89, 1.965, 22.085], [5.89, 5.896, 22.085]]}, "structure_relaxed_in_r2scan": {"lattice_angstrom": [[7.861, 0.0, 0.0], [0.0, 7.861, 0.0], [3.923, 0.0, 40.126]], "species": ["Rh", "Rh", "Rh", "Rh", "Rh", "Rh", "Rh", "Rh", "Sc", "Sc", "Sc", "Sc", "Rh", "Rh", "Rh", "Rh", "P", "P", "P", "P", "Ga", "Ga", "Ga", "Ga", "As", "As", "As", "As", "Ga", "Ga", "Ga", "Ga", "P", "P", "P", "P", "Ga", "Ga", "Ga", "Ga", "As", "As", "As", "As", "Ga", "Ga", "Ga", "Ga", "P", "P", "P", "P", "Ga", "Ga", "Ga", "Ga", "As", "As", "As", "As", "Ga", "Ga", "Ga", "Ga", "P", "P", "P", "P", "Ga", "Ga", "Ga", "Ga", "As", "As", "As", "As", "Ga", "Ga", "Ga", "Ga", "P", "P", "P", "P", "Ga", "Ga", "Ga", "Ga", "As", "As", "As", "As", "Rh", "Rh", "Rh", "Rh", "Sc", "Sc", "Sc", "Sc", "Rh", "Rh", "Rh", "Rh", "Rh", "Rh", "Rh", "Rh", "Sc", "Sc", "Sc", "Sc", "Rh", "Rh", "Rh", "Rh", "Rh", "Rh", "Rh", "Rh", "Rh", "Rh", "Rh", "Rh", "Sc", "Sc", "Sc", "Sc", "Rh", "Rh", "Rh", "Rh"], "cartesian_positions_angstrom": [[0.001, 5.895, -16.14], [3.931, 5.895, -16.14], [0.001, 1.964, -16.14], [3.931, 1.964, -16.14], [1.966, 3.929, -16.147], [1.966, 7.86, -16.147], [5.896, 3.929, -16.147], [5.897, 7.86, -16.147], [3.931, 7.861, -14.373], [3.931, 3.931, -14.373], [0.001, 7.861, -14.373], [0.001, 3.93, -14.373], [5.896, 5.895, -14.106], [5.896, 1.964, -14.106], [1.966, 1.964, -14.106], [1.966, 5.895, -14.106], [5.896, 7.86, -12.602], [5.896, 3.93, -12.602], [1.966, 7.86, -12.602], [1.966, 3.93, -12.602], [0.0, 7.861, -11.19], [3.931, 3.93, -11.19], [3.931, 7.861, -11.19], [0.001, 3.93, -11.19], [0.0, 5.896, -9.754], [3.93, 5.896, -9.754], [3.93, 1.965, -9.754], [0.0, 1.965, -9.754], [5.896, 5.896, -8.312], [1.965, 5.896, -8.312], [5.896, 1.965, -8.312], [1.965, 1.965, -8.312], [5.896, 0.0, -6.959], [5.896, 3.931, -6.959], [1.965, 7.862, -6.959], [1.965, 3.931, -6.959], [0.0, 0.0, -5.61], [7.861, 3.931, -5.61], [3.93, 7.862, -5.61], [3.93, 3.931, -5.61], [0.0, 1.965, -4.171], [0.0, 5.896, -4.171], [3.93, 1.965, -4.171], [3.93, 5.896, -4.171], [5.896, 1.965, -2.731], [5.896, 5.896, -2.731], [1.965, 1.965, -2.731], [1.965, 5.896, -2.731], [5.896, 0.0, -1.39], [5.896, 3.931, -1.39], [1.965, 7.862, -1.39], [1.965, 3.931, -1.39], [0.0, 0.0, -0.048], [7.861, 3.931, -0.048], [3.93, 7.862, -0.048], [3.93, 3.931, -0.048], [0.0, 1.965, 1.39], [0.0, 5.896, 1.39], [3.93, 1.965, 1.39], [3.93, 5.896, 1.39], [5.896, 1.965, 2.83], [5.896, 5.896, 2.83], [1.965, 1.965, 2.83], [1.965, 5.896, 2.83], [5.896, 0.0, 4.172], [5.896, 3.931, 4.172], [1.965, 7.862, 4.172], [1.965, 3.931, 4.172], [0.0, 0.0, 5.513], [7.861, 3.931, 5.513], [3.93, 7.862, 5.513], [3.93, 3.931, 5.513], [-0.002, 1.965, 6.959], [-0.002, 5.896, 6.959], [3.929, 1.965, 6.959], [3.929, 5.896, 6.959], [5.894, 5.896, 8.406], [1.964, 5.896, 8.406], [5.894, 1.965, 8.406], [1.964, 1.965, 8.406], [1.962, 3.93, 9.752], [5.893, 7.861, 9.752], [5.893, 3.93, 9.752], [1.962, 7.861, 9.752], [3.927, 7.861, 11.09], [3.927, 3.93, 11.09], [-0.003, 3.93, 11.09], [-0.003, 7.861, 11.09], [-0.005, 1.965, 12.585], [3.926, 5.895, 12.585], [3.926, 1.965, 12.585], [-0.005, 5.895, 12.585], [5.89, 1.965, 14.257], [1.96, 1.964, 14.257], [5.89, 5.895, 14.257], [1.96, 5.895, 14.257], [3.924, 3.93, 14.48], [7.854, -0.0, 14.48], [7.854, 3.93, 14.48], [3.924, 7.861, 14.48], [7.855, 5.895, 16.259], [3.925, 1.964, 16.259], [3.925, 5.895, 16.26], [7.855, 1.964, 16.26], [5.89, 3.93, 16.264], [1.959, 3.93, 16.264], [5.89, 7.861, 16.264], [1.959, 7.861, 16.264], [7.854, 0.0, 18.172], [7.854, 3.931, 18.172], [3.924, 0.0, 18.172], [3.924, 3.931, 18.172], [1.959, 1.965, 18.208], [1.959, 5.896, 18.208], [5.89, 1.965, 18.208], [5.89, 5.896, 18.208], [1.959, 7.86, 20.125], [1.959, 3.93, 20.125], [5.889, 7.86, 20.125], [5.889, 3.93, 20.125], [7.855, 1.966, 20.125], [7.855, 5.896, 20.125], [3.924, 1.966, 20.125], [3.924, 5.896, 20.125], [7.854, 0.001, 22.078], [7.854, 3.931, 22.078], [3.924, 0.001, 22.078], [3.924, 3.931, 22.078], [1.959, 1.965, 22.038], [1.959, 5.896, 22.038], [5.889, 1.965, 22.038], [5.889, 5.896, 22.038]]}}], "notes_on_the_results": {"notes": ["in cells 1 and 2 the two interfaces together are rich in the semiconductor's anions, as the search could choose among a face's endings and add atoms; a real contact with fewer to draw on could have another barrier", "in 1 of its 2 cells the two crystals have mixed, so the interface isn't abrupt: the barrier there is that of the mixed layer found, and not of the contact's own crystal and face, and the interface energy includes the heat of that reaction, as far as this thin cell and short search let it go", "the search could add or remove atoms at the chemical potentials given, as if from a reservoir, and the interface energy includes what that gained; had the two crystals been their only source, with pure elements left over or the alloy's proportions shifted, the same cells would give 0.31 J/m², or less if those elements reacted in turn", "along (001) this ordered alloy is a stack of pure planes, and the search tried only three of each face's four endings, so which parent compound's layer meets the contact, and a surplus of up to a plane, may come from that limit or from only a slight preference"]}, "run_times": ["structure search with the learned potential PET-MAD, 3 runs (132 to 160 atoms): 651 to 1,141 s each on 16 vCPUs (AMD EPYC).", "r²SCAN relaxation in our DFT code, 2 runs (132 to 160 atoms): 101 to 239 s each on 16 vCPUs (AMD EPYC).", "r²SCAN single point in our DFT code (160 atoms): 388 s on 60 vCPUs (AMD EPYC).", "r²SCAN single point in our DFT code (132 atoms): 171 s on 16 vCPUs (AMD EPYC)."]}